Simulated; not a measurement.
{"formula": "Co2Si", "space_group": "Pnma", "property": "relaxed structure and ground state", "method": {"name": "PBEsol", "program": "VASP 6.6.1", "in_general": "The crystal is relaxed with density functional theory in VASP, a plane-wave PAW code, using PBEsol, a GGA functional, with spin. DFT starts from a learned potential's guess (PET-MAD or PET-OMat) where that lies near the starting structure, and from the starting structure too where the guess goes far. A few collinear magnetic orders are tried wherever a moment survives, and the relaxation keeps the starting symmetry unless such an order lowers it. All this is at 0 K, for perfectly ordered crystals, without zero-point energy, spin–orbit coupling, a Hubbard U or long-range dispersion forces. VASP gives the energies, forces and stresses, and our own optimiser moves the atoms and the cell, with the stress corrected for the finite cutoff."}, "structure": {"cell": {"a": 4.806, "b": 3.671, "c": 6.975}, "sites": [["Co", "4c", 0.0383, 0.25, 0.219], ["Co", "4c", 0.1733, 0.25, 0.5651], ["Si", "4c", 0.1993, 0.25, 0.8949]], "relaxed_in": "PBEsol", "starting_structure": "a measured one from the Crystallography Open Database", "before_relaxation": {"space_group": "Pnma", "cell": {"a": 4.918, "b": 3.738, "c": 7.109}, "sites": [["Co", "4c", 0.038, 0.25, 0.218], ["Co", "4c", 0.174, 0.25, 0.562], ["Si", "4c", 0.202, 0.25, 0.889]]}}, "values": {"volume_Å3_per_atom": 10.26, "density_g_per_cm3": 7.88, "formation_energy_eV_per_atom": -0.536, "band_gap_eV": 0.0, "magnetic_order": "ferromagnetic", "net_spin_moment_μB_per_formula_unit": 0.42, "largest_atomic_spin_moment_μB": 0.29}, "measured": ["Measured at an unlisted temperature: a = 4.918 Å, b = 3.738 Å and c = 7.109 Å (Wyckoff, Crystal Structures, volume 1, 1963; COD 9009209). The relaxed volume is 5.8% smaller. In the measured cell, the relaxed fractional coordinates put every atom within 0.05 Å of its measured place."], "notes_on_the_results": {"notes": ["Relaxed Co₂Si: space group Pnma, 12 atoms in the primitive cell, 10.26 Å³ per atom, 7.88 g/cm³", "Neighbours: Co1 has 5 Si (2 at 2.30, 1 at 2.39 and 2 at 2.54 Å) and 8 Co at 2.44 to 2.65 Å. Co2 has 5 Si at 2.27 to 2.54 Å and 8 Co at 2.50 to 2.65 Å. Si has 10 Co at 2.27 to 2.54 Å. The shortest Si–Si distance is 3.03 Å.", "Formation energy: −0.536 eV per atom, from ferromagnetic hcp Co (space group P6_3/mmc) and Si (space group Fd-3m).", "Magnetism: undecided, since the lowest states are too close to rank with confidence. One has no moments, and the results here are for another, which is ferromagnetic, with a net moment of 0.42 μB per formula unit (μ₀M = 0.159 T). The moments within atomic spheres, whose radii are about 0.4 of each atom's shortest bond and so grow with it, are Co1 0.29, Co2 0.17 μB. DFT often gives a metal weak moments that the real one lacks, so these may not be real.", "This is the lowest state found from 53 collinear starts. On the structure relaxed from parallel spins, rougher runs with fewer k-points give the states these energies in meV per Co: parallel, 0; no moments, +3.6. With each relaxed and with the full k-points, the best other state lies 3.2 meV per Co higher.", "Band gap (PBEsol): none, so it is a metal. The density of states at the Fermi level, averaged over about 0.1 eV, is 0.83 per eV per atom. Its spin polarisation is 24%, in favour of the majority spin."]}, "run_times": {"this_calculation": ["VASP, PBEsol single point, 50 runs (12 atoms): from 45 s (36 k-points, spin-polarised, light settings) to 5.6 min (210 k-points, spin-polarised, light settings) on 16 vCPUs, summing to 2.5 h.", "VASP, PBEsol single point, 8 runs (24 atoms, 120 k-points, spin-polarised, light settings): 6.2 to 9.4 min each on 32 vCPUs (AMD EPYC), summing to 60 min.", "The learned potential PET-OMat, finite-difference Hessian to precondition DFT's relaxation, 2 runs (12 atoms): 8 to 10 s each on 4 vCPUs (AMD EPYC).", "VASP, PBEsol relaxation, 2 runs (12 atoms): 5.2 min (378 k-points, 3 steps) and 7.8 min (144 k-points, spin-polarised, 4 steps) on 16 vCPUs (AMD EPYC).", "VASP, PBEsol single point with band energies (12 atoms, 378 k-points, bands at 192 k-points, spin-polarised): 16 min on 16 vCPUs (Intel Xeon).", "Together these used 80 vCPU-hours."]}}